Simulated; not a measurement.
{"subject": "A step of wet etching: the Si–Si bond of SiF₃–SiH₂SiH₃, attacked in water by HF₂⁻, with 3 further water molecules", "context": "The cluster is a free molecule that stands for one site of silicon, with no lattice to hold it. The etchant is met in buffered and dilute HF. Clusters and etchants are crossed systematically, so this needn't be a workable etch, and one step's rate isn't a film's etch rate.", "cluster_smiles": "F[Si:1](F)(F)[SiH2:2][SiH3]", "etchant_smiles": "[F-:3].F", "numbered_atoms": "1 is the centre, 2 leaves it, and 3 or an atom like it attacks. Protons on N, O, S and halogens are free to move, so the names are of the starting forms.", "total_charge": -1, "method": {"search": "A learned potential (OrbMol-v2), with a correction for the solvent that we fitted to DFT, searched at random for the complexes, intermediates and saddles, with protons passing directly or by way of the other molecules. It kept only paths on which the named etchant breaks the named bond, though a water may bind the centre too, and which leave the cluster's other bonds whole. So an attack by another of the molecules, on another bond or on a capping group may be faster. Most of that search ran on a quicker network that we taught to copy the potential, which then refined the lowest. All structures are closed shells, so no path by way of radicals, or of the solid's own electrons and holes, was searched.", "structures_and_vibrations": "B3LYP-D4 in PySCF, in a C-PCM continuum of water with SMD's radii (but at least 2 Å for metals), then converged the lowest candidates, followed each saddle downhill to both its ends by relaxations in short steps, and gave the vibrations, by differences of its forces. Its basis is def2-SVP on H to F, and def2-TZVP on heavier atoms without the main groups' f functions, with diffuse functions on N, chalcogens and halogens. Every structure, vibration and energy here is from DFT or beyond. ", "energies": "Final energies are single points by PySCF, in the def2-TZVPD basis with density fitting, in SMD's continuum of water at 25 °C, with SMD18's radii for Br and I and at least 2 Å for each metal. Elements past Kr have def2's scalar-relativistic core potentials, and there is no other relativity, no spin–orbit coupling and no counterpoise correction. The second continuum is C-PCM, with 1.2 times the van der Waals radii (1.32 Å for H, and at least 2.4 Å for metals) and no surface tensions. The values in a vacuum are on the same structures. There most ions with two or more negative charges don't bind their last electrons, which only the basis holds in. CCSD(T) is a composite estimate of its basis limit in a vacuum, with ωB97M-V's solvation energy added: Hartree–Fock in quadruple zeta, MP2's correlation extrapolated from triple and quadruple zeta (both by PySCF), and Psi4's DLPNO-CCSD(T) less its local MP2 in triple zeta, with its normal cut-offs, but for a tight one on pairs and looser ones on triples. The bases are jun-cc-pV(n+d)Z for H, B to F and Al to Cl, cc-pwCVnZ for the d block, and aug-cc-pwCVnZ less its highest diffuse shell for the heavier p block, with core potentials from Cu on. The d block's outer cores and the heavier p block's d shells are correlated, and other cores are frozen. On 14 small reactions of ours, the local approximation was 0.014 eV (0.6% of their mean size) from canonical CCSD(T) on average, and at most 0.04 eV (3%), and bound every complex a little too weakly.", "charges_and_bond_orders": "Charges, Wiberg's bond orders (both in intrinsic atomic orbitals) and frontier levels are ωB97M-V's in SMD. Atoms are numbered by their lines in that point's own structure, and angles are in degrees.", "free_energies": "A free energy adds to each method's energy the zero-point and thermal terms of a rigid rotor and harmonic oscillator, with Grimme's free-rotor entropy for soft modes, at 1 mol/L. Each state is the lowest arrangement that was found for it, with no symmetry number or entropy of conformers, so values are for one bond. Changes of conformer and of hydrogen bonds, the moves of protons away from an intermediate's centre or within the reactants' and products' complexes, and a metal's uptake of water are all taken to be fast.", "barriers_and_rates": "The barrier is the largest rise in free energy along the path, from the separate reactants, their complex, or any intermediate that is reached before that rise's top. B3LYP-D4, with estimated thermal terms, judges which minima off the path are so reached. But where such a minimum seemed deep enough to raise the barrier, and its way in lay within about 30 kJ/mol of that top, ωB97M-V at 25 °C settles it for all methods. Every method's barrier is along the path that is lowest by ωB97M-V, which needn't be its own lowest. Rates are Eyring's, with no tunnelling or recrossing. The continuum is that of pure water at 25 °C at every temperature, which is a rough stand-in for a hot or concentrated bath, and its own entropy is counted in the energy. Bringing molecules together costs a gas's entropy here, so a barrier from the separate reactants probably grows too fast with temperature, by roughly 15 kJ/mol in 100 K, and these rates give no reliable activation energy."}, "known_errors": "These calculations missed their check against measurements, in every method. On 31 measured rates of molecules in water, ωB97M-V's barriers are 13 kJ/mol (17%) off on average, which is over a hundredfold in rate. It orders 49 of 53 clearly different pairs of molecules' rates rightly, but its differences are about as far off as the measured ones are large. Against 19 etch rates of Si, Ge and their compounds, each taken as one site's barrier, it's 27 kJ/mol (30%) off, and orders only 16 of 21 clear pairs rightly, so it doesn't predict selectivities. Its 22 activation energies are 30 kJ/mol (51%) too low on average. No molecule tested an oxidation, fluoride's attack on Si, or any bond of Si or Ge but Si–O, and nothing tested HfO₂, ZrO₂, a low-k film or any III–V compound but AlN. For Si–Si and Si–H bonds, ωB97M-V's barriers are 4 kJ/mol (5%) off on average against five etch rates of silicon, in baths with no oxidant. In our own tests, three new searches in place of the one, with an earlier and less thorough way of following them up, moved 102 barriers by 4 kJ/mol (6%) on average, 13 of them by over 10, and by at most 26. Converging and vibrating the structures again in a triple-zeta basis on every atom moved 21 smaller cases' barriers by 1.2 kJ/mol (1.4%) on average, and by at most 4. The forces leave out the grid's response. Adding it, on a finer grid, moved 34 structures' free energies by 0.3 kJ/mol on average (0.4% of a typical barrier), and by at most 3.", "separate_reactants": {"about": "The zero of every level is the cluster alone at 1 mol/L, and the etchant together with its waters at 1 mol/L, each in the continuum. The etchant's waters are arranged as in a further search, for forms with fewer hydrogen bonds, whose softer vibrations lower the free energy. ", "cluster": {"centre": "Si2", "centre's_charge": 1.7, "centre's_neighbours": [{"atoms": "Si2–Si5", "group": "SiH₂(Si), which leaves", "length_ang": 2.327, "bond_order": 0.93, "charge": 0.14}, {"atoms": "Si2–F1", "group": "F", "length_ang": 1.604, "bond_order": 0.64, "charge": -0.58, "hydrogen_bonds_accepted": 0, "angle_from_the_leaving_atom": 113}, {"atoms": "Si2–F3", "group": "F", "length_ang": 1.604, "bond_order": 0.64, "charge": -0.58, "hydrogen_bonds_accepted": 0, "angle_from_the_leaving_atom": 113}, {"atoms": "Si2–F4", "group": "F", "length_ang": 1.604, "bond_order": 0.65, "charge": -0.57, "hydrogen_bonds_accepted": 0, "angle_from_the_leaving_atom": 115}], "highest_filled_eV": -10.475, "lowest_empty_eV": 0.855}, "etchant_with_its_waters": {"molecules": "HF₂⁻ + 3 H₂O", "highest_filled_eV": -11.33, "imaginary_modes_counted_as_real_per_cm": ["52i"]}}, "mechanism": "associative: the centre takes a new group, and the bond breaks afterwards", "lowest_path_found": [{"point": "the reactants' complex", "molecules": "Si₃H₅F₃ + HF₂⁻ + 3 H₂O", "free_energy_at_25_C_kJ_per_mol": {"ωB97M-V": 26.4, "PBE0-D3(BJ)": 33.3, "r²SCAN-D4": 23.8, "LC-ωPBE-D3(BJ)": 34.4, "CCSD(T)": 33.2, "ωB97M-V in C-PCM": 27.3}, "energy_without_thermal_terms_by_ωB97M-V_kJ_per_mol": -42.1, "centre": "Si2", "centre's_charge": 1.67, "centre's_neighbours": [{"atoms": "Si2–Si5", "group": "SiH₂(Si), which leaves", "length_ang": 2.324, "bond_order": 0.93, "charge": 0.15}, {"atoms": "Si2–F1", "group": "F", "length_ang": 1.607, "bond_order": 0.64, "charge": -0.57, "hydrogen_bonds_accepted": 0, "angle_from_the_leaving_atom": 121}, {"atoms": "Si2–F3", "group": "F", "length_ang": 1.627, "bond_order": 0.6, "charge": -0.6, "hydrogen_bonds_accepted": 0, "angle_from_the_leaving_atom": 107}, {"atoms": "Si2–F4", "group": "F", "length_ang": 1.608, "bond_order": 0.64, "charge": -0.58, "hydrogen_bonds_accepted": 0, "angle_from_the_leaving_atom": 118}]}, {"point": "held point 1", "what": "No lower saddle was found for this part, in which Si2–F7 forms. In its place this is the structure relaxed with Si2–F7 held apart, from which DFT falls to the bonded side when it's let go.", "force_left_on_that_bond_eV_per_ang": 0.11, "free_energy_at_25_C_kJ_per_mol": {"ωB97M-V": 35.4, "PBE0-D3(BJ)": 39.0, "r²SCAN-D4": 31.3, "LC-ωPBE-D3(BJ)": 41.0, "CCSD(T)": 42.7, "ωB97M-V in C-PCM": 36.5}, "energy_without_thermal_terms_by_ωB97M-V_kJ_per_mol": -32.8, "centre": "Si2", "centre's_charge": 1.69, "centre's_neighbours": [{"atoms": "Si2–Si5", "group": "SiH₂(Si), which leaves", "length_ang": 2.331, "bond_order": 0.93, "charge": 0.15}, {"atoms": "Si2–F1", "group": "F", "length_ang": 1.604, "bond_order": 0.65, "charge": -0.57, "hydrogen_bonds_accepted": 0, "angle_from_the_leaving_atom": 115}, {"atoms": "Si2–F3", "group": "F", "length_ang": 1.605, "bond_order": 0.64, "charge": -0.58, "hydrogen_bonds_accepted": 0, "angle_from_the_leaving_atom": 115}, {"atoms": "Si2–F4", "group": "F", "length_ang": 1.609, "bond_order": 0.64, "charge": -0.58, "hydrogen_bonds_accepted": 0, "angle_from_the_leaving_atom": 113}, {"atoms": "Si2–F7", "group": "F", "length_ang": 3.276, "bond_order": 0, "charge": -0.62, "hydrogen_bonds_accepted": 2, "angle_from_the_leaving_atom": 61}]}, {"point": "intermediate 1", "what": "an adduct", "molecules": "Si₃H₅F₄⁻ + HF + 3 H₂O", "free_energy_at_25_C_kJ_per_mol": {"ωB97M-V": -7.0, "PBE0-D3(BJ)": -5.8, "r²SCAN-D4": -13.0, "LC-ωPBE-D3(BJ)": -2.7, "CCSD(T)": 2.5, "ωB97M-V in C-PCM": -7.7}, "energy_without_thermal_terms_by_ωB97M-V_kJ_per_mol": -83.7, "centre": "Si2", "centre's_charge": 1.7, "centre's_neighbours": [{"atoms": "Si2–Si5", "group": "SiH₂(Si), which leaves", "length_ang": 2.344, "bond_order": 0.88, "charge": 0.09}, {"atoms": "Si2–F1", "group": "F", "length_ang": 1.744, "bond_order": 0.46, "charge": -0.62, "hydrogen_bonds_accepted": 1, "angle_from_the_leaving_atom": 92}, {"atoms": "Si2–F3", "group": "F", "length_ang": 1.644, "bond_order": 0.59, "charge": -0.61, "hydrogen_bonds_accepted": 0, "angle_from_the_leaving_atom": 122}, {"atoms": "Si2–F4", "group": "F", "length_ang": 1.709, "bond_order": 0.5, "charge": -0.65, "hydrogen_bonds_accepted": 0, "angle_from_the_leaving_atom": 90}, {"atoms": "Si2–F7", "group": "F", "length_ang": 1.642, "bond_order": 0.6, "charge": -0.6, "hydrogen_bonds_accepted": 0, "angle_from_the_leaving_atom": 125}]}, {"point": "saddle 1", "what": "Between the two ends of its descents, Si2–F8 forms and H21 moves from F8 to O11.", "unstable_mode_per_cm": "150i", "that_mode_mostly_changes": ["Si2–F8", "O11–H21", "F8–H21"], "free_energy_at_25_C_kJ_per_mol": {"ωB97M-V": 11.8, "PBE0-D3(BJ)": 20.8, "r²SCAN-D4": 4.6, "LC-ωPBE-D3(BJ)": 22.9, "CCSD(T)": 29.1, "ωB97M-V in C-PCM": 13.1}, "energy_without_thermal_terms_by_ωB97M-V_kJ_per_mol": -67.5, "centre": "Si2", "centre's_charge": 1.69, "centre's_neighbours": [{"atoms": "Si2–Si5", "group": "SiH₂(Si), which leaves", "length_ang": 2.361, "bond_order": 0.86, "charge": 0.1}, {"atoms": "Si2–F1", "group": "F", "length_ang": 1.659, "bond_order": 0.55, "charge": -0.63, "hydrogen_bonds_accepted": 0, "angle_from_the_leaving_atom": 105}, {"atoms": "Si2–F3", "group": "F", "length_ang": 1.699, "bond_order": 0.51, "charge": -0.64, "hydrogen_bonds_accepted": 0, "angle_from_the_leaving_atom": 91}, {"atoms": "Si2–F4", "group": "F", "length_ang": 1.685, "bond_order": 0.54, "charge": -0.59, "hydrogen_bonds_accepted": 1, "angle_from_the_leaving_atom": 158}, {"atoms": "Si2–F7", "group": "F", "length_ang": 1.732, "bond_order": 0.47, "charge": -0.62, "hydrogen_bonds_accepted": 1, "angle_from_the_leaving_atom": 91}, {"atoms": "Si2–F8", "group": "FH", "length_ang": 2.368, "bond_order": 0.15, "charge": -0.57, "hydrogen_bonds_accepted": 0, "angle_from_the_leaving_atom": 78}], "other_changing_bonds": [{"atoms": "F8–H21", "length_ang": 1.109, "bond_order": 0.44}, {"atoms": "O11–H21", "length_ang": 1.248, "bond_order": 0.39}]}, {"point": "intermediate 2", "what": "an adduct", "molecules": "Si₃H₅F₅²⁻ + H₃O⁺ + 2 H₂O", "free_energy_at_25_C_kJ_per_mol": {"ωB97M-V": -2.9, "PBE0-D3(BJ)": 6.5, "r²SCAN-D4": -11.7, "LC-ωPBE-D3(BJ)": 9.1, "CCSD(T)": 16.5, "ωB97M-V in C-PCM": 5.4}, "energy_without_thermal_terms_by_ωB97M-V_kJ_per_mol": -92.9, "centre": "Si2", "centre's_charge": 1.72, "centre's_neighbours": [{"atoms": "Si2–Si5", "group": "SiH₂(Si), which leaves", "length_ang": 2.398, "bond_order": 0.79, "charge": 0.04}, {"atoms": "Si2–F1", "group": "F", "length_ang": 1.732, "bond_order": 0.48, "charge": -0.61, "hydrogen_bonds_accepted": 1, "angle_from_the_leaving_atom": 176}, {"atoms": "Si2–F3", "group": "F", "length_ang": 1.754, "bond_order": 0.45, "charge": -0.62, "hydrogen_bonds_accepted": 1, "angle_from_the_leaving_atom": 91}, {"atoms": "Si2–F4", "group": "F", "length_ang": 1.713, "bond_order": 0.49, "charge": -0.66, "hydrogen_bonds_accepted": 0, "angle_from_the_leaving_atom": 93}, {"atoms": "Si2–F7", "group": "F", "length_ang": 1.708, "bond_order": 0.5, "charge": -0.65, "hydrogen_bonds_accepted": 0, "angle_from_the_leaving_atom": 94}, {"atoms": "Si2–F8", "group": "F", "length_ang": 1.788, "bond_order": 0.42, "charge": -0.6, "hydrogen_bonds_accepted": 1, "angle_from_the_leaving_atom": 88}]}, {"point": "saddle 2", "what": "Between the two ends of its descents, Si2–Si5 breaks and H17 moves from O11 to Si5.", "unstable_mode_per_cm": "115i", "that_mode_mostly_changes": ["Si2–Si5"], "free_energy_at_25_C_kJ_per_mol": {"ωB97M-V": 45.2, "PBE0-D3(BJ)": 54.2, "r²SCAN-D4": 33.0, "LC-ωPBE-D3(BJ)": 71.8, "CCSD(T)": 61.6, "ωB97M-V in C-PCM": 51.1}, "energy_without_thermal_terms_by_ωB97M-V_kJ_per_mol": -37.2, "centre": "Si2", "centre's_charge": 2.01, "centre's_neighbours": [{"atoms": "Si2–Si5", "group": "SiH₂(Si), which leaves", "length_ang": 3.19, "bond_order": 0.2, "charge": -0.3}, {"atoms": "Si2–F1", "group": "F", "length_ang": 1.678, "bond_order": 0.53, "charge": -0.6, "hydrogen_bonds_accepted": 1, "angle_from_the_leaving_atom": 93}, {"atoms": "Si2–F3", "group": "F", "length_ang": 1.685, "bond_order": 0.52, "charge": -0.6, "hydrogen_bonds_accepted": 1, "angle_from_the_leaving_atom": 85}, {"atoms": "Si2–F4", "group": "F", "length_ang": 1.66, "bond_order": 0.55, "charge": -0.61, "hydrogen_bonds_accepted": 0, "angle_from_the_leaving_atom": 72}, {"atoms": "Si2–F7", "group": "F", "length_ang": 1.661, "bond_order": 0.56, "charge": -0.61, "hydrogen_bonds_accepted": 0, "angle_from_the_leaving_atom": 80}, {"atoms": "Si2–F8", "group": "F", "length_ang": 1.641, "bond_order": 0.57, "charge": -0.62, "hydrogen_bonds_accepted": 0, "angle_from_the_leaving_atom": 170}], "other_changing_bonds": [{"atoms": "O11–H17", "length_ang": 1.024, "bond_order": 0.68}]}, {"point": "the products' complex", "molecules": "SiH₂OF₅⁻ + Si₂H₆ + 2 H₂O", "free_energy_at_25_C_kJ_per_mol": {"ωB97M-V": -145.3, "PBE0-D3(BJ)": -112.5, "r²SCAN-D4": -142.3, "LC-ωPBE-D3(BJ)": -124.4, "CCSD(T)": -134.9, "ωB97M-V in C-PCM": -143.2}, "energy_without_thermal_terms_by_ωB97M-V_kJ_per_mol": -229.3, "centre": "Si2", "centre's_charge": 2.01, "centre's_neighbours": [{"atoms": "Si2–Si5", "group": "SiH₃(Si), which leaves", "length_ang": 4.511, "bond_order": 0, "charge": 0.39}, {"atoms": "Si2–F1", "group": "F", "length_ang": 1.677, "bond_order": 0.54, "charge": -0.64, "hydrogen_bonds_accepted": 0}, {"atoms": "Si2–F3", "group": "F", "length_ang": 1.683, "bond_order": 0.52, "charge": -0.65, "hydrogen_bonds_accepted": 0}, {"atoms": "Si2–F4", "group": "F", "length_ang": 1.687, "bond_order": 0.52, "charge": -0.65, "hydrogen_bonds_accepted": 0}, {"atoms": "Si2–F7", "group": "F", "length_ang": 1.718, "bond_order": 0.48, "charge": -0.6, "hydrogen_bonds_accepted": 1}, {"atoms": "Si2–F8", "group": "F", "length_ang": 1.685, "bond_order": 0.52, "charge": -0.65, "hydrogen_bonds_accepted": 0}, {"atoms": "Si2–O10", "group": "OH₂", "length_ang": 1.915, "bond_order": 0.38, "charge": -0.7, "hydrogen_bonds_accepted": 0}]}], "barrier": {"at_25_C_kJ_per_mol": {"ωB97M-V": 52.2, "PBE0-D3(BJ)": 60.0, "r²SCAN-D4": 46.1, "LC-ωPBE-D3(BJ)": 74.5, "CCSD(T)": 61.6, "ωB97M-V in C-PCM": 58.8}, "range_over_the_methods_kJ_per_mol": 28.4, "that_range_as_percent_of_ωB97M-V's_barrier": 54, "by_ωB97M-V_it_runs": "from intermediate 1 to saddle 2", "its_parts_by_ωB97M-V_kJ_per_mol": {"energy_in_a_vacuum": 94.8, "the_continuum": -48.3, "zero_point_energy": 0.4, "thermal_enthalpy": -3.7, "minus_T_times_entropy": 8.9}, "the_same_rise_by_the_structures'_B3LYP-D4_kJ_per_mol": 73.2}, "rates": [{"celsius": 25, "barrier_by_ωB97M-V_kJ_per_mol": 52.2, "log10_of_the_rate_per_second_with_1_mol_per_L_of_etchant": {"ωB97M-V": 3.6, "PBE0-D3(BJ)": 2.3, "r²SCAN-D4": 4.7, "LC-ωPBE-D3(BJ)": -0.3, "CCSD(T)": 2.0, "ωB97M-V in C-PCM": 2.5}, "log10_of_the_dilute_rate_constant_from_the_separate_reactants_by_ωB97M-V_L_per_mol_s": 4.9}, {"celsius": 80, "barrier_by_ωB97M-V_kJ_per_mol": 58.4, "log10_of_the_rate_per_second_with_1_mol_per_L_of_etchant": {"ωB97M-V": 4.2, "PBE0-D3(BJ)": 2.9, "r²SCAN-D4": 5.9, "LC-ωPBE-D3(BJ)": 0.3, "CCSD(T)": 1.8, "ωB97M-V in C-PCM": 3.4}}], "another_path": {"mechanism": "associative: the centre takes a new group, and the bond breaks afterwards", "points": ["the reactants' complex", "held point 1", "intermediate 1", "saddle 1", "intermediate 2", {"point": "saddle 3", "what": "Between the two ends of its descents, Si2–Si5 breaks.", "unstable_mode_per_cm": "78i", "that_mode_mostly_changes": ["Si2–Si5"], "free_energy_at_25_C_kJ_per_mol": {"ωB97M-V": 46.5, "PBE0-D3(BJ)": 55.2, "r²SCAN-D4": 36.5, "LC-ωPBE-D3(BJ)": 74.9, "CCSD(T)": 62.6, "ωB97M-V in C-PCM": 54.3}, "energy_without_thermal_terms_by_ωB97M-V_kJ_per_mol": -35.3, "centre": "Si2", "centre's_charge": 2.05, "centre's_neighbours": [{"atoms": "Si2–Si5", "group": "SiH₂(Si), which leaves", "length_ang": 3.426, "bond_order": 0.12, "charge": -0.34}, {"atoms": "Si2–F1", "group": "F", "length_ang": 1.631, "bond_order": 0.59, "charge": -0.61, "hydrogen_bonds_accepted": 0, "angle_from_the_leaving_atom": 172}, {"atoms": "Si2–F3", "group": "F", "length_ang": 1.659, "bond_order": 0.56, "charge": -0.62, "hydrogen_bonds_accepted": 0, "angle_from_the_leaving_atom": 79}, {"atoms": "Si2–F4", "group": "F", "length_ang": 1.655, "bond_order": 0.57, "charge": -0.61, "hydrogen_bonds_accepted": 0, "angle_from_the_leaving_atom": 86}, {"atoms": "Si2–F7", "group": "F", "length_ang": 1.703, "bond_order": 0.51, "charge": -0.59, "hydrogen_bonds_accepted": 1, "angle_from_the_leaving_atom": 87}, {"atoms": "Si2–F8", "group": "F", "length_ang": 1.65, "bond_order": 0.57, "charge": -0.61, "hydrogen_bonds_accepted": 0, "angle_from_the_leaving_atom": 70}]}, {"point": "intermediate 3", "what": "an intermediate with the bond broken and a new group on the centre", "molecules": "SiF₅⁻ + Si₂H₅⁻ + H₃O⁺ + 2 H₂O", "free_energy_at_25_C_kJ_per_mol": {"ωB97M-V": 22.7, "PBE0-D3(BJ)": 27.0, "r²SCAN-D4": 11.6, "LC-ωPBE-D3(BJ)": 49.7, "CCSD(T)": 32.4, "ωB97M-V in C-PCM": 29.6}, "energy_without_thermal_terms_by_ωB97M-V_kJ_per_mol": -54.8, "centre": "Si2", "centre's_charge": 2.1, "centre's_neighbours": [{"atoms": "Si2–Si5", "group": "SiH₂(Si), which leaves", "length_ang": 5.461, "bond_order": 0, "charge": -0.34}, {"atoms": "Si2–F1", "group": "F", "length_ang": 1.625, "bond_order": 0.61, "charge": -0.6, "hydrogen_bonds_accepted": 0, "angle_from_the_leaving_atom": 170}, {"atoms": "Si2–F3", "group": "F", "length_ang": 1.665, "bond_order": 0.56, "charge": -0.63, "hydrogen_bonds_accepted": 0, "angle_from_the_leaving_atom": 93}, {"atoms": "Si2–F4", "group": "F", "length_ang": 1.624, "bond_order": 0.61, "charge": -0.6, "hydrogen_bonds_accepted": 0, "angle_from_the_leaving_atom": 51}, {"atoms": "Si2–F7", "group": "F", "length_ang": 1.711, "bond_order": 0.5, "charge": -0.6, "hydrogen_bonds_accepted": 1, "angle_from_the_leaving_atom": 87}, {"atoms": "Si2–F8", "group": "F", "length_ang": 1.633, "bond_order": 0.59, "charge": -0.59, "hydrogen_bonds_accepted": 1, "angle_from_the_leaving_atom": 69}]}, {"point": "saddle 4", "what": "Between the two ends of its descents, H20 moves from O11 to O10 and H22 moves from O10 to Si5.", "unstable_mode_per_cm": "609i", "that_mode_mostly_changes": ["O10–H20", "O11–H20"], "free_energy_at_25_C_kJ_per_mol": {"ωB97M-V": 20.9, "PBE0-D3(BJ)": 22.9, "r²SCAN-D4": 5.6, "LC-ωPBE-D3(BJ)": 45.4, "CCSD(T)": 31.2, "ωB97M-V in C-PCM": 25.1}, "energy_without_thermal_terms_by_ωB97M-V_kJ_per_mol": -48.9, "note": "By ωB97M-V, with the thermal terms, it lies under a neighbouring minimum, and so is no barrier from that side.", "centre": "Si2", "centre's_charge": 2.1, "centre's_neighbours": [{"atoms": "Si2–Si5", "group": "SiH₂(Si), which leaves", "length_ang": 5.051, "bond_order": 0, "charge": -0.3}, {"atoms": "Si2–F1", "group": "F", "length_ang": 1.626, "bond_order": 0.61, "charge": -0.6, "hydrogen_bonds_accepted": 0, "angle_from_the_leaving_atom": 168}, {"atoms": "Si2–F3", "group": "F", "length_ang": 1.668, "bond_order": 0.55, "charge": -0.63, "hydrogen_bonds_accepted": 0, "angle_from_the_leaving_atom": 84}, {"atoms": "Si2–F4", "group": "F", "length_ang": 1.636, "bond_order": 0.59, "charge": -0.59, "hydrogen_bonds_accepted": 1, "angle_from_the_leaving_atom": 70}, {"atoms": "Si2–F7", "group": "F", "length_ang": 1.702, "bond_order": 0.51, "charge": -0.61, "hydrogen_bonds_accepted": 1, "angle_from_the_leaving_atom": 97}, {"atoms": "Si2–F8", "group": "F", "length_ang": 1.625, "bond_order": 0.61, "charge": -0.6, "hydrogen_bonds_accepted": 0, "angle_from_the_leaving_atom": 50}], "other_changing_bonds": [{"atoms": "Si5–H22", "length_ang": 2.17, "bond_order": 0.24}, {"atoms": "O10–H20", "length_ang": 1.217, "bond_order": 0.41}, {"atoms": "O10–H22", "length_ang": 1.045, "bond_order": 0.64}, {"atoms": "O11–H20", "length_ang": 1.206, "bond_order": 0.42}]}, "the products' complex"], "barrier_at_25_C_kJ_per_mol": {"ωB97M-V": 53.5, "PBE0-D3(BJ)": 61.0, "r²SCAN-D4": 49.5, "LC-ωPBE-D3(BJ)": 77.6, "CCSD(T)": 62.6, "ωB97M-V in C-PCM": 62.1}}, "net_reaction": {"about": "That bond's reaction with the neutral reagent, between separate molecules in the continuum with no explicit water, each at 1 mol/L but for water, which is pure. Against eight measured equilibria, ωB97M-V's net reactions are 28 kJ/mol (109%) too favourable for the four in which HF replaces a borate's OH, and 6 (47%) off on average for the rest. Against the NBS tables (Wagman et al., J. Phys. Chem. Ref. Data 11, Suppl. 2, 1982), ωB97M-V in SMD hydrates a lone HF 14 kJ/mol (43%) too weakly, and a water 4 kJ/mol (16%) too strongly, which by itself makes the side with HF too high.", "smiles": "F + F[Si](F)(F)[SiH2][SiH3] >> F[Si](F)(F)F + [SiH3][SiH3]", "free_energy_at_25_C_kJ_per_mol": {"ωB97M-V": -128.7, "PBE0-D3(BJ)": -110.7, "r²SCAN-D4": -130.2, "LC-ωPBE-D3(BJ)": -113.2, "CCSD(T)": -131.5, "ωB97M-V in C-PCM": -131.1}, "energy_without_thermal_terms_by_ωB97M-V_kJ_per_mol": -119.2}, "other_saddles_or_held_points": {"about": "These are the structures' own B3LYP-D4 energies, with no thermal terms, above the reactants' complex. None is on the paths above.", "list": [{"between": ["intermediate 1", "an adduct"], "is_a_saddle": true, "energy_kJ_per_mol": 11.0, "changing_bonds_ang": ["Si–O 2.63"]}, {"between": ["the reactants' complex", "an adduct"], "is_a_saddle": true, "energy_kJ_per_mol": 49.3, "changing_bonds_ang": ["Si–F 2.71", "Si–O 2.01"]}, {"between": ["the products' complex", "an adduct"], "is_a_saddle": true, "energy_kJ_per_mol": 53.0, "changing_bonds_ang": ["Si–Si 3.44", "F–H 1.06", "O–H 1.32"]}, {"between": ["intermediate 3", "an intermediate with the bond broken and a new group on the centre"], "is_a_saddle": false, "energy_kJ_per_mol": 88.6, "changing_bonds_ang": ["Si–F 3.28"]}]}, "starts_in_the_search": 7466, "series": ["SiF₃ bound to a larger piece of Si or SiGe, in which what changes is the group that leaves", "SiF₃–SiH₂SiH₃ with each etchant"], "structures_ang": {"the separate cluster": ["F 1.133 -1.491 1.855", "Si 0.389 -1.768 0.461", "F -1.086 -2.248 0.869", "F 1.097 -3.078 -0.134", "Si 0.393 0.081 -0.953", "Si -0.690 1.845 0.158", "H -0.310 -0.342 -2.189", "H 1.820 0.372 -1.241", "H 0.030 2.136 1.423", "H -2.086 1.442 0.460", "H -0.690 3.050 -0.709"], "the reactants' complex": ["F 0.308 -2.193 0.369", "Si 0.753 -1.407 -0.960", "F 1.249 -2.650 -1.884", "F 2.166 -0.700 -0.660", "Si -0.809 -0.226 -2.213", "Si 0.254 1.699 -3.051", "F 0.057 0.470 0.488", "F -0.523 2.761 0.256", "O 1.715 0.171 2.580", "O -0.330 -1.259 3.917", "O -2.081 -0.470 1.833", "H -1.220 -1.095 -3.347", "H -1.998 0.071 -1.384", "H 0.925 1.344 -4.329", "H -0.744 2.767 -3.316", "H 1.275 2.202 -2.102", "H -0.265 1.802 0.346", "H 1.154 0.301 1.779", "H 2.456 -0.374 2.276", "H 0.460 -0.812 3.541", "H -1.027 -1.064 3.253", "H -1.328 -0.134 1.291", "H -2.447 -1.203 1.317"], "held point 1": ["F 1.631 -1.322 -0.098", "Si 1.254 -0.655 -1.507", "F 1.680 0.886 -1.365", "F 2.340 -1.262 -2.528", "Si -0.942 -0.994 -2.213", "Si -2.074 1.054 -2.415", "F -1.190 0.459 0.369", "F -0.062 2.280 1.174", "O 1.429 -1.087 3.292", "O -0.961 -1.679 1.921", "O 2.287 1.300 2.053", "H -1.562 -1.935 -1.252", "H -0.808 -1.684 -3.525", "H -1.213 2.185 -1.998", "H -2.439 1.256 -3.844", "H -3.325 1.034 -1.619", "H -0.607 1.413 0.781", "H 0.601 -1.313 2.814", "H 1.739 -0.256 2.868", "H -0.812 -2.425 1.320", "H -1.066 -0.896 1.325", "H 2.651 1.920 2.703", "H 1.450 1.720 1.743"], "intermediate 1": ["F -0.887 -0.690 2.491", "Si -0.971 -2.208 1.636", "F 0.644 -2.394 1.883", "F -1.026 -3.713 0.828", "Si -1.826 -1.156 -0.275", "Si -0.126 -1.127 -1.897", "F -1.872 -2.816 2.867", "F 2.696 0.895 0.790", "O -0.427 2.704 -0.383", "O 2.045 2.286 -1.528", "O 0.588 1.452 1.777", "H -2.291 0.236 -0.030", "H -2.972 -1.926 -0.835", "H -0.460 -0.237 -3.042", "H 1.156 -0.663 -1.308", "H 0.084 -2.502 -2.426", "H 0.388 2.561 -0.925", "H 0.098 1.895 1.031", "H -1.125 2.200 -0.829", "H 2.387 1.731 -0.796", "H 0.057 0.666 2.034", "H 2.058 1.709 -2.307", "H 1.781 1.100 1.245"], "saddle 1": ["F -2.974 -0.934 -1.038", "Si -1.347 -1.060 -0.740", "F -1.197 -2.635 -1.360", "F -0.805 -0.486 -2.228", "Si -1.209 -1.870 1.473", "Si -0.333 -0.316 2.994", "F -1.213 0.569 -0.170", "F 0.994 -1.192 -0.412", "O 0.620 2.516 0.312", "O 1.243 0.930 -3.394", "O 2.224 0.759 -0.904", "H -0.398 -3.119 1.583", "H -2.563 -2.241 2.000", "H 1.016 0.158 2.578", "H -0.195 -0.873 4.370", "H -1.209 0.885 3.097", "H 1.749 1.483 -0.406", "H -0.122 1.880 0.221", "H 0.755 2.616 1.267", "H 0.947 1.813 -3.663", "H 1.585 -0.279 -0.631", "H 0.435 0.472 -3.085", "H 1.997 0.923 -1.862"], "intermediate 2": ["F 0.100 2.504 -0.046", "Si -0.888 1.244 -0.707", "F 0.593 0.363 -1.032", "F -2.274 2.165 -0.299", "Si -2.211 -0.602 -1.476", "Si -1.047 -2.641 -1.395", "F -0.784 1.982 -2.244", "F -0.922 0.519 0.927", "O 1.992 2.467 1.841", "O 1.167 0.101 2.297", "O 2.284 -1.138 0.374", "H -3.455 -0.839 -0.670", "H -2.716 -0.502 -2.887", "H -0.477 -2.882 -0.037", "H -1.866 -3.846 -1.722", "H 0.106 -2.653 -2.342", "H 1.695 -0.477 1.624", "H 1.582 1.045 2.238", "H 0.274 0.223 1.837", "H 1.314 2.603 1.136", "H 2.051 -2.079 0.320", "H 1.796 3.125 2.526", "H 1.687 -0.680 -0.265"], "saddle 2": ["F -0.848 1.607 -0.497", "Si -1.731 0.237 -0.896", "F -0.716 0.036 -2.226", "F -2.260 -1.322 -1.108", "Si 0.307 -1.692 0.620", "Si -1.196 -2.342 2.313", "F -2.391 0.258 0.628", "F -2.946 1.004 -1.690", "O 1.127 2.835 0.918", "O 1.661 1.258 -2.699", "O 2.167 0.808 -0.251", "H 1.590 -1.949 1.405", "H 0.313 -2.955 -0.219", "H -1.378 -1.269 3.341", "H -0.812 -3.555 3.106", "H -2.568 -2.644 1.804", "H 1.462 0.097 -0.041", "H 0.229 2.579 0.627", "H 1.855 1.645 0.261", "H 2.048 1.010 -1.262", "H 1.113 2.776 1.887", "H 0.776 0.833 -2.698", "H 2.198 0.745 -3.324"], "the products' complex": ["F -3.032 0.262 -1.484", "Si -1.769 -0.805 -1.208", "F -2.449 -1.430 0.200", "F -2.492 -2.027 -2.119", "Si 2.247 1.018 -0.256", "Si 0.830 2.889 -0.413", "F -0.936 0.361 -0.260", "F -0.895 -0.301 -2.559", "O 0.419 -2.315 1.599", "O -0.315 -2.005 -0.875", "O -0.642 0.059 2.418", "H 3.667 1.441 -0.403", "H 2.109 0.355 1.065", "H -0.102 2.967 0.740", "H 1.651 4.133 -0.405", "H 0.051 2.878 -1.676", "H 0.033 0.692 2.708", "H -0.053 -3.052 2.019", "H -0.035 -2.142 0.094", "H 0.487 -1.783 -1.376", "H 1.964 0.021 -1.320", "H -0.806 0.279 1.475", "H 0.068 -1.495 2.034"], "saddle 3": ["F -0.708 0.563 -3.862", "Si -0.228 0.162 -2.356", "F 0.907 -0.977 -2.768", "F 0.986 1.256 -2.094", "Si 0.547 -1.098 0.734", "Si 0.893 -3.328 0.048", "F -1.275 1.235 -1.549", "F -1.288 -1.042 -1.969", "O -1.902 1.066 2.338", "O 1.582 2.073 0.607", "O -0.884 2.655 0.613", "H -0.843 -1.288 1.351", "H 1.322 -1.212 2.045", "H -0.007 -3.755 -1.068", "H 2.281 -3.516 -0.486", "H 0.748 -4.410 1.078", "H -1.597 1.213 3.248", "H -1.542 0.190 2.085", "H -1.295 2.060 1.352", "H 0.149 2.520 0.667", "H -1.124 2.208 -0.243", "H 1.389 1.097 0.508", "H 1.889 2.328 -0.280"], "intermediate 3": ["F -1.058 1.185 -4.148", "Si -0.680 0.519 -2.714", "F -0.286 -0.919 -3.457", "F 0.820 0.668 -2.111", "Si 1.286 -1.066 2.128", "Si 1.302 -2.569 0.304", "F -1.105 1.997 -1.964", "F -1.826 -0.228 -1.821", "O -2.030 -0.063 1.101", "O 1.359 2.130 1.364", "O -1.044 2.259 0.653", "H -0.140 -1.421 2.574", "H 2.004 -1.948 3.140", "H 0.286 -2.181 -0.723", "H 2.607 -2.564 -0.434", "H 1.036 -4.024 0.560", "H -2.016 -0.441 0.204", "H -1.446 1.341 0.898", "H -1.393 -0.596 1.617", "H -0.026 2.233 0.936", "H -1.066 2.285 -0.339", "H 1.465 1.155 1.629", "H 1.951 2.249 0.603"], "saddle 4": ["F -1.276 0.908 -4.118", "Si -0.563 0.592 -2.692", "F 0.076 -0.825 -3.296", "F 0.942 1.157 -2.385", "Si 1.064 -1.228 1.731", "Si 1.166 -3.135 0.344", "F -1.204 2.045 -2.080", "F -1.356 -0.224 -1.531", "O -2.064 0.731 1.849", "O 1.518 1.670 0.424", "O -0.726 2.579 0.525", "H -0.375 -1.439 2.206", "H 1.756 -1.802 2.956", "H 0.284 -2.994 -0.858", "H 2.541 -3.346 -0.213", "H 0.795 -4.464 0.931", "H -2.354 0.996 2.737", "H -1.434 -0.003 1.999", "H -1.266 1.910 1.051", "H 0.400 2.148 0.495", "H -1.035 2.500 -0.407", "H 1.445 0.723 0.860", "H 1.667 1.502 -0.527"]}, "run_times": ["search by a learned potential (OrbMol-v2) plus a model of solvation, 3 runs (11 to 23 atoms): 16 to 862 s each on 16 vCPUs (AMD EPYC, Intel Xeon).", "convergence of saddles, with the descents to their ends, by B3LYP-D4 in C-PCM water, in PySCF, 15 runs (23 atoms): 76 to 2,133 s each on 8 vCPUs (AMD EPYC, Intel Xeon).", "relaxation of the lowest candidates by B3LYP-D4 in C-PCM water, in PySCF, 5 runs (23 atoms): 320 to 717 s each on 8 vCPUs (AMD EPYC, Intel Xeon).", "vibrations by B3LYP-D4 in C-PCM water, in PySCF, 10 runs (23 atoms): 560 to 739 s each on 16 vCPUs (AMD EPYC, Intel Xeon).", "def2-TZVPD single points in PySCF, in four functionals in SMD water, and in ωB97M-V also in C-PCM and a vacuum, 19 runs (2 to 23 atoms): 11 to 1,319 s each on 4 vCPUs (AMD EPYC, Intel Xeon).", "relaxation of the lowest candidates by B3LYP-D4 in C-PCM water, in PySCF, 5 runs (2 to 12 atoms): 12 to 105 s each on 4 vCPUs (AMD EPYC, Intel Xeon).", "vibrations by B3LYP-D4 in C-PCM water, in PySCF, 5 runs (2 to 12 atoms): 7 to 250 s each on 4 vCPUs (AMD EPYC, Intel Xeon).", "search by a learned potential (OrbMol-v2) plus a model of solvation, 3 runs (2 to 8 atoms): 11 to 22 s each on 4 vCPUs (AMD EPYC, Intel Xeon)."]}